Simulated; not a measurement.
{"subject": "A step of wet etching: the Si–Ge bond of Si(GeH₃)(OH)₂–GeH₃, attacked in water by water, with no further water molecules", "context": "The cluster is a free molecule that stands for one site of SiGe, with no lattice to hold it. The etchant is met in rinses and every aqueous bath. Clusters and etchants are crossed systematically, so this needn't be a workable etch, and one step's rate isn't a film's etch rate.", "cluster_smiles": "O[Si:1](O)([GeH3])[GeH3:2]", "etchant_smiles": "[OH2:3]", "numbered_atoms": "1 is the centre, 2 leaves it, and 3 or an atom like it attacks. Protons on N, O, S and halogens are free to move, so the names are of the starting forms.", "total_charge": 0, "method": {"search": "A learned potential (OrbMol-v2), with a correction for the solvent that we fitted to DFT, searched at random for the complexes, intermediates and saddles, with protons passing directly or by way of the other molecules. It kept only paths on which the named etchant breaks the named bond, though a water may bind the centre too, and which leave the cluster's other bonds whole. So an attack by another of the molecules, on another bond or on a capping group may be faster. Most of that search ran on a quicker network that we taught to copy the potential, which then refined the lowest. All structures are closed shells, so no path by way of radicals, or of the solid's own electrons and holes, was searched.", "structures_and_vibrations": "B3LYP-D4 in PySCF, in a C-PCM continuum of water with SMD's radii (but at least 2 Å for metals), then converged the lowest candidates, followed each saddle downhill to both its ends by relaxations in short steps, and gave the vibrations, by differences of its forces. Its basis is def2-SVP on H to F, and def2-TZVP on heavier atoms without the main groups' f functions, with diffuse functions on N, chalcogens and halogens. Every structure, vibration and energy here is from DFT or beyond. ", "energies": "Final energies are single points by PySCF, in the def2-TZVPD basis with density fitting, in SMD's continuum of water at 25 °C, with SMD18's radii for Br and I and at least 2 Å for each metal. Elements past Kr have def2's scalar-relativistic core potentials, and there is no other relativity, no spin–orbit coupling and no counterpoise correction. The second continuum is C-PCM, with 1.2 times the van der Waals radii (1.32 Å for H, and at least 2.4 Å for metals) and no surface tensions. The values in a vacuum are on the same structures. There most ions with two or more negative charges don't bind their last electrons, which only the basis holds in. CCSD(T) is a composite estimate of its basis limit in a vacuum, with ωB97M-V's solvation energy added: Hartree–Fock in quadruple zeta, MP2's correlation extrapolated from triple and quadruple zeta (both by PySCF), and Psi4's DLPNO-CCSD(T) less its local MP2 in triple zeta, with its normal cut-offs, but for a tight one on pairs and looser ones on triples. The bases are jun-cc-pV(n+d)Z for H, B to F and Al to Cl, cc-pwCVnZ for the d block, and aug-cc-pwCVnZ less its highest diffuse shell for the heavier p block, with core potentials from Cu on. The d block's outer cores and the heavier p block's d shells are correlated, and other cores are frozen. On 14 small reactions of ours, the local approximation was 0.014 eV (0.6% of their mean size) from canonical CCSD(T) on average, and at most 0.04 eV (3%), and bound every complex a little too weakly.", "charges_and_bond_orders": "Charges, Wiberg's bond orders (both in intrinsic atomic orbitals) and frontier levels are ωB97M-V's in SMD. Atoms are numbered by their lines in that point's own structure, and angles are in degrees.", "free_energies": "A free energy adds to each method's energy the zero-point and thermal terms of a rigid rotor and harmonic oscillator, with Grimme's free-rotor entropy for soft modes, at 1 mol/L. Each state is the lowest arrangement that was found for it, with no symmetry number or entropy of conformers, so values are for one bond. Changes of conformer and of hydrogen bonds, the moves of protons away from an intermediate's centre or within the reactants' and products' complexes, and a metal's uptake of water are all taken to be fast.", "barriers_and_rates": "The barrier is the largest rise in free energy along the path, from the separate reactants, their complex, or any intermediate that is reached before that rise's top. B3LYP-D4, with estimated thermal terms, judges which minima off the path are so reached. But where such a minimum seemed deep enough to raise the barrier, and its way in lay within about 30 kJ/mol of that top, ωB97M-V at 25 °C settles it for all methods. Every method's barrier is along the path that is lowest by ωB97M-V, which needn't be its own lowest. Rates are Eyring's, with no tunnelling or recrossing. The continuum is that of pure water at 25 °C at every temperature, which is a rough stand-in for a hot or concentrated bath, and its own entropy is counted in the energy. Bringing molecules together costs a gas's entropy here, so a barrier from the separate reactants probably grows too fast with temperature, by roughly 15 kJ/mol in 100 K, and these rates give no reliable activation energy."}, "known_errors": "These calculations missed their check against measurements, in every method. On 31 measured rates of molecules in water, ωB97M-V's barriers are 13 kJ/mol (17%) off on average, which is over a hundredfold in rate. It orders 49 of 53 clearly different pairs of molecules' rates rightly, but its differences are about as far off as the measured ones are large. Against 19 etch rates of Si, Ge and their compounds, each taken as one site's barrier, it's 27 kJ/mol (30%) off, and orders only 16 of 21 clear pairs rightly, so it doesn't predict selectivities. Its 22 activation energies are 30 kJ/mol (51%) too low on average. No molecule tested an oxidation, fluoride's attack on Si, or any bond of Si or Ge but Si–O, and nothing tested HfO₂, ZrO₂, a low-k film or any III–V compound but AlN. For bonds of Ge, ωB97M-V rightly makes SiGe slower than Si in TMAH, but with a barrier 40 kJ/mol (46%) too high. That of Ge in H₂O₂ is 57 (83%) too high, which wrongly makes it slower than Si there, though it really etches far faster. In our own tests, three new searches in place of the one, with an earlier and less thorough way of following them up, moved 102 barriers by 4 kJ/mol (6%) on average, 13 of them by over 10, and by at most 26. Converging and vibrating the structures again in a triple-zeta basis on every atom moved 21 smaller cases' barriers by 1.2 kJ/mol (1.4%) on average, and by at most 4. The forces leave out the grid's response. Adding it, on a finer grid, moved 34 structures' free energies by 0.3 kJ/mol on average (0.4% of a typical barrier), and by at most 3.", "separate_reactants": {"about": "The zero of every level is the cluster alone at 1 mol/L, and the etchant together with its waters at 55.3 mol/L, each in the continuum.", "cluster": {"centre": "Si2", "centre's_charge": 1.14, "centre's_neighbours": [{"atoms": "Si2–Ge5", "group": "GeH₃, which leaves", "length_ang": 2.399, "bond_order": 0.91, "charge": 0.15}, {"atoms": "Si2–O1", "group": "OH", "length_ang": 1.664, "bond_order": 0.75, "charge": -0.91, "hydrogen_bonds_accepted": 0, "angle_from_the_leaving_atom": 110}, {"atoms": "Si2–O3", "group": "OH", "length_ang": 1.664, "bond_order": 0.75, "charge": -0.91, "hydrogen_bonds_accepted": 0, "angle_from_the_leaving_atom": 110}, {"atoms": "Si2–Ge4", "group": "GeH₃", "length_ang": 2.386, "bond_order": 0.94, "charge": 0.19, "angle_from_the_leaving_atom": 115}], "highest_filled_eV": -9.09, "lowest_empty_eV": 0.843}, "etchant_with_its_waters": {"molecules": "H₂O", "highest_filled_eV": -11.678}}, "mechanism": "direct: no adduct of the new group was found to lie on the path", "lowest_path_found": [{"point": "the reactants' complex", "molecules": "Ge₂SiH₈O₂ + H₂O", "free_energy_at_25_C_kJ_per_mol": {"ωB97M-V": 5.7, "PBE0-D3(BJ)": 3.0, "r²SCAN-D4": 2.6, "LC-ωPBE-D3(BJ)": 7.1, "CCSD(T)": 6.7, "ωB97M-V in C-PCM": 6.5}, "energy_without_thermal_terms_by_ωB97M-V_kJ_per_mol": -22.1, "centre": "Si2", "centre's_charge": 1.14, "centre's_neighbours": [{"atoms": "Si2–Ge5", "group": "GeH₃, which leaves", "length_ang": 2.394, "bond_order": 0.92, "charge": 0.17}, {"atoms": "Si2–O1", "group": "OH", "length_ang": 1.667, "bond_order": 0.74, "charge": -0.91, "hydrogen_bonds_accepted": 0, "angle_from_the_leaving_atom": 110}, {"atoms": "Si2–O3", "group": "OH", "length_ang": 1.652, "bond_order": 0.78, "charge": -0.93, "hydrogen_bonds_accepted": 0, "angle_from_the_leaving_atom": 106}, {"atoms": "Si2–Ge4", "group": "GeH₃", "length_ang": 2.394, "bond_order": 0.92, "charge": 0.16, "angle_from_the_leaving_atom": 115}]}, {"point": "saddle 1", "what": "Between the two ends of its descents, Si2–O6 forms, Si2–Ge5 breaks and H15 moves from O6 to Ge5.", "unstable_mode_per_cm": "144i", "that_mode_mostly_changes": ["Ge5–H15", "Si2–Ge5"], "free_energy_at_25_C_kJ_per_mol": {"ωB97M-V": 123.0, "PBE0-D3(BJ)": 128.1, "r²SCAN-D4": 123.1, "LC-ωPBE-D3(BJ)": 143.0, "CCSD(T)": 134.0, "ωB97M-V in C-PCM": 127.3}, "energy_without_thermal_terms_by_ωB97M-V_kJ_per_mol": 91.0, "centre": "Si2", "centre's_charge": 1.45, "centre's_neighbours": [{"atoms": "Si2–Ge5", "group": "GeH₃, which leaves", "length_ang": 3.174, "bond_order": 0.27, "charge": -0.33}, {"atoms": "Si2–O1", "group": "OH", "length_ang": 1.656, "bond_order": 0.74, "charge": -0.91, "hydrogen_bonds_accepted": 0, "angle_from_the_leaving_atom": 170}, {"atoms": "Si2–O3", "group": "OH", "length_ang": 1.644, "bond_order": 0.78, "charge": -0.89, "hydrogen_bonds_accepted": 0, "angle_from_the_leaving_atom": 82}, {"atoms": "Si2–Ge4", "group": "GeH₃", "length_ang": 2.372, "bond_order": 0.93, "charge": 0.21, "angle_from_the_leaving_atom": 81}, {"atoms": "Si2–O6", "group": "OH₂", "length_ang": 1.81, "bond_order": 0.47, "charge": -0.66, "hydrogen_bonds_accepted": 0, "angle_from_the_leaving_atom": 75}], "other_changing_bonds": [{"atoms": "Ge5–H15", "length_ang": 2.631, "bond_order": 0.04}]}, {"point": "the products' complex", "molecules": "GeSiH₆O₃ + GeH₄", "free_energy_at_25_C_kJ_per_mol": {"ωB97M-V": -88.3, "PBE0-D3(BJ)": -74.5, "r²SCAN-D4": -85.9, "LC-ωPBE-D3(BJ)": -80.6, "CCSD(T)": -82.9, "ωB97M-V in C-PCM": -83.6}, "energy_without_thermal_terms_by_ωB97M-V_kJ_per_mol": -108.5, "centre": "Si2", "centre's_charge": 1.6, "centre's_neighbours": [{"atoms": "Si2–Ge5", "group": "GeH₄, which leaves", "length_ang": 4.355, "bond_order": 0, "charge": 0.4}, {"atoms": "Si2–O1", "group": "OH", "length_ang": 1.651, "bond_order": 0.73, "charge": -0.91, "hydrogen_bonds_accepted": 0}, {"atoms": "Si2–O3", "group": "OH", "length_ang": 1.644, "bond_order": 0.75, "charge": -0.91, "hydrogen_bonds_accepted": 0}, {"atoms": "Si2–Ge4", "group": "GeH₃", "length_ang": 2.387, "bond_order": 0.88, "charge": 0.12}, {"atoms": "Si2–O6", "group": "OH", "length_ang": 1.647, "bond_order": 0.74, "charge": -0.91, "hydrogen_bonds_accepted": 0}], "imaginary_modes_counted_as_real_per_cm": ["63i"]}], "barrier": {"at_25_C_kJ_per_mol": {"ωB97M-V": 123.0, "PBE0-D3(BJ)": 128.1, "r²SCAN-D4": 123.1, "LC-ωPBE-D3(BJ)": 143.0, "CCSD(T)": 134.0, "ωB97M-V in C-PCM": 127.3}, "range_over_the_methods_kJ_per_mol": 20.0, "that_range_as_percent_of_ωB97M-V's_barrier": 16, "by_ωB97M-V_it_runs": "from the separate reactants to saddle 1", "its_parts_by_ωB97M-V_kJ_per_mol": {"energy_in_a_vacuum": 125.2, "the_continuum": -34.1, "zero_point_energy": 6.1, "thermal_enthalpy": -3.0, "minus_T_times_entropy": 28.8}, "the_same_rise_by_the_structures'_B3LYP-D4_kJ_per_mol": 139.2}, "rates": [{"celsius": 25, "barrier_by_ωB97M-V_kJ_per_mol": 123.0, "log10_of_the_rate_per_second_in_pure_water": {"ωB97M-V": -8.8, "PBE0-D3(BJ)": -9.7, "r²SCAN-D4": -8.8, "LC-ωPBE-D3(BJ)": -12.3, "CCSD(T)": -10.7, "ωB97M-V in C-PCM": -9.5}}, {"celsius": 80, "barrier_by_ωB97M-V_kJ_per_mol": 128.3, "log10_of_the_rate_per_second_in_pure_water": {"ωB97M-V": -6.1, "PBE0-D3(BJ)": -6.9, "r²SCAN-D4": -6.1, "LC-ωPBE-D3(BJ)": -9.1, "CCSD(T)": -7.7, "ωB97M-V in C-PCM": -6.7}}, {"celsius": 160, "barrier_by_ωB97M-V_kJ_per_mol": 135.8, "log10_of_the_rate_per_second_in_pure_water": {"ωB97M-V": -3.4, "PBE0-D3(BJ)": -4.0, "r²SCAN-D4": -3.4, "LC-ωPBE-D3(BJ)": -5.8, "CCSD(T)": -4.7, "ωB97M-V in C-PCM": -3.9}}], "another_path": {"mechanism": "direct: no adduct of the new group was found to lie on the path", "points": ["the reactants' complex", {"point": "saddle 2", "what": "Between the two ends of its descents, Si2–O6 forms and Si2–Ge5 breaks.", "unstable_mode_per_cm": "126i", "that_mode_mostly_changes": ["Si2–Ge5"], "free_energy_at_25_C_kJ_per_mol": {"ωB97M-V": 126.4, "PBE0-D3(BJ)": 129.5, "r²SCAN-D4": 124.1, "LC-ωPBE-D3(BJ)": 146.4, "CCSD(T)": 135.5, "ωB97M-V in C-PCM": 130.4}, "energy_without_thermal_terms_by_ωB97M-V_kJ_per_mol": 91.5, "centre": "Si2", "centre's_charge": 1.45, "centre's_neighbours": [{"atoms": "Si2–Ge5", "group": "GeH₃, which leaves", "length_ang": 3.092, "bond_order": 0.3, "charge": -0.28}, {"atoms": "Si2–O1", "group": "OH", "length_ang": 1.665, "bond_order": 0.71, "charge": -0.92, "hydrogen_bonds_accepted": 0, "angle_from_the_leaving_atom": 165}, {"atoms": "Si2–O3", "group": "OH", "length_ang": 1.643, "bond_order": 0.78, "charge": -0.89, "hydrogen_bonds_accepted": 0, "angle_from_the_leaving_atom": 85}, {"atoms": "Si2–Ge4", "group": "GeH₃", "length_ang": 2.375, "bond_order": 0.92, "charge": 0.19, "angle_from_the_leaving_atom": 82}, {"atoms": "Si2–O6", "group": "OH₂", "length_ang": 1.811, "bond_order": 0.47, "charge": -0.66, "hydrogen_bonds_accepted": 0, "angle_from_the_leaving_atom": 72}]}, {"point": "intermediate 1", "what": "an intermediate with the bond broken and a new group on the centre", "molecules": "GeSiH₇O₃⁺ + GeH₃⁻", "free_energy_at_25_C_kJ_per_mol": {"ωB97M-V": 108.9, "PBE0-D3(BJ)": 112.0, "r²SCAN-D4": 101.2, "LC-ωPBE-D3(BJ)": 136.6, "CCSD(T)": 117.3, "ωB97M-V in C-PCM": 116.3}, "energy_without_thermal_terms_by_ωB97M-V_kJ_per_mol": 82.3, "centre": "Si2", "centre's_charge": 1.52, "centre's_neighbours": [{"atoms": "Si2–Ge5", "group": "GeH₃, which leaves", "length_ang": 4.131, "bond_order": 0, "charge": -0.23}, {"atoms": "Si2–O1", "group": "OH₂", "length_ang": 1.769, "bond_order": 0.52, "charge": -0.69, "hydrogen_bonds_accepted": 0, "angle_from_the_leaving_atom": 58}, {"atoms": "Si2–O3", "group": "OH", "length_ang": 1.624, "bond_order": 0.82, "charge": -0.89, "hydrogen_bonds_accepted": 0, "angle_from_the_leaving_atom": 65}, {"atoms": "Si2–Ge4", "group": "GeH₃", "length_ang": 2.373, "bond_order": 0.95, "charge": 0.23, "angle_from_the_leaving_atom": 164}, {"atoms": "Si2–O6", "group": "OH", "length_ang": 1.631, "bond_order": 0.81, "charge": -0.89, "hydrogen_bonds_accepted": 0, "angle_from_the_leaving_atom": 83}]}, {"point": "saddle 3", "what": "Between the two ends of its descents, H7 moves from O1 to Ge5.", "unstable_mode_per_cm": "1286i", "that_mode_mostly_changes": ["O1–H7", "Ge5–H7"], "free_energy_at_25_C_kJ_per_mol": {"ωB97M-V": 125.5, "PBE0-D3(BJ)": 124.2, "r²SCAN-D4": 110.5, "LC-ωPBE-D3(BJ)": 141.5, "CCSD(T)": 134.1, "ωB97M-V in C-PCM": 131.2}, "energy_without_thermal_terms_by_ωB97M-V_kJ_per_mol": 107.5, "centre": "Si2", "centre's_charge": 1.54, "centre's_neighbours": [{"atoms": "Si2–Ge5", "group": "GeH₃, which leaves", "length_ang": 3.978, "bond_order": 0, "charge": -0.09}, {"atoms": "Si2–O1", "group": "OH", "length_ang": 1.588, "bond_order": 0.96, "charge": -1.0, "hydrogen_bonds_accepted": 0, "angle_from_the_leaving_atom": 45}, {"atoms": "Si2–O3", "group": "OH", "length_ang": 1.634, "bond_order": 0.79, "charge": -0.9, "hydrogen_bonds_accepted": 0, "angle_from_the_leaving_atom": 134}, {"atoms": "Si2–Ge4", "group": "GeH₃", "length_ang": 2.376, "bond_order": 0.91, "charge": 0.18, "angle_from_the_leaving_atom": 118}, {"atoms": "Si2–O6", "group": "OH₂", "length_ang": 1.823, "bond_order": 0.45, "charge": -0.67, "hydrogen_bonds_accepted": 0, "angle_from_the_leaving_atom": 58}], "other_changing_bonds": [{"atoms": "O1–H7", "length_ang": 1.237, "bond_order": 0.38}, {"atoms": "Ge5–H7", "length_ang": 1.846, "bond_order": 0.54}]}, "the products' complex"], "barrier_at_25_C_kJ_per_mol": {"ωB97M-V": 126.4, "PBE0-D3(BJ)": 129.5, "r²SCAN-D4": 124.1, "LC-ωPBE-D3(BJ)": 146.4, "CCSD(T)": 135.5, "ωB97M-V in C-PCM": 131.2}}, "net_reaction": {"about": "That bond's reaction with the neutral reagent, between separate molecules in the continuum with no explicit water, each at 1 mol/L but for water, which is pure. Against eight measured equilibria, ωB97M-V's net reactions are 28 kJ/mol (109%) too favourable for the four in which HF replaces a borate's OH, and 6 (47%) off on average for the rest.", "smiles": "O + O[Si](O)([GeH3])[GeH3] >> O[Si](O)(O)[GeH3] + [GeH4]", "free_energy_at_25_C_kJ_per_mol": {"ωB97M-V": -110.1, "PBE0-D3(BJ)": -94.5, "r²SCAN-D4": -108.8, "LC-ωPBE-D3(BJ)": -100.9, "CCSD(T)": -106.2, "ωB97M-V in C-PCM": -114.1}, "energy_without_thermal_terms_by_ωB97M-V_kJ_per_mol": -93.9}, "starts_in_the_search": 9968, "series": ["Si–GeH₃, with OH or GeH₃ on the centre, in which what changes is the number of GeH₃ groups on the centre", "Si(GeH₃)–GeH₃, with H or OH on the centre, in which what changes is the number of OH groups on the centre", "Si(GeH₃)–GeH₃, with OH or F on the centre, in which what changes is the number of F groups on the centre", "M(OH)₂ with two M′H₃ groups, one of which leaves, in which what changes is the elements M and M′", "Si(GeH₃)(OH)₂–GeH₃ with each etchant"], "structures_ang": {"the separate cluster": ["O -1.335 -1.035 1.150", "Si -0.541 0.064 0.185", "O -1.574 1.255 -0.349", "Ge 1.015 1.164 1.622", "Ge 0.428 -1.064 -1.697", "H -1.884 -1.717 0.731", "H -2.167 1.060 -1.092", "H 0.290 1.842 2.804", "H 2.030 0.153 2.190", "H 1.793 2.245 0.845", "H 1.190 -0.071 -2.600", "H 1.421 -2.152 -1.238", "H -0.665 -1.744 -2.552"], "the reactants' complex": ["O 1.393 1.636 0.073", "Si 0.663 0.140 -0.008", "O 0.186 -0.391 1.482", "Ge -1.242 0.493 -1.415", "Ge 2.216 -1.494 -0.815", "O -2.146 0.694 2.350", "H 2.256 1.702 0.513", "H -0.657 -0.017 1.849", "H -1.975 -0.839 -1.677", "H -2.247 1.460 -0.746", "H -0.841 1.092 -2.780", "H 1.561 -2.888 -0.904", "H 2.724 -1.119 -2.224", "H 3.443 -1.602 0.117", "H -2.538 1.109 1.564", "H -2.795 0.025 2.621"], "saddle 1": ["O 1.749 -1.021 1.754", "Si 0.542 -0.351 0.840", "O -0.631 -0.079 1.959", "Ge 1.656 1.337 -0.401", "Ge -1.801 0.451 -1.146", "O 0.199 -1.859 -0.100", "H 1.521 -1.644 2.463", "H 0.423 -2.760 0.213", "H 1.791 0.859 -1.857", "H 0.803 2.615 -0.358", "H 3.059 1.636 0.175", "H -1.543 1.522 -2.281", "H -2.839 1.293 -0.287", "H -2.861 -0.436 -1.928", "H -0.597 -1.841 -0.677", "H -1.471 0.279 1.632"], "the products' complex": ["O 0.367 1.785 1.128", "Si -0.895 0.720 1.157", "O -2.028 1.378 2.150", "Ge -1.695 0.289 -1.049", "Ge 2.324 -1.335 -0.936", "O -0.526 -0.669 1.963", "H 1.091 1.624 0.502", "H -2.367 2.262 1.946", "H -0.559 -0.213 -1.962", "H -2.277 1.575 -1.671", "H -2.806 -0.781 -1.027", "H 2.246 0.181 -0.684", "H 2.161 -1.613 -2.439", "H 3.687 -1.863 -0.453", "H 0.079 -1.297 1.537", "H 1.198 -2.042 -0.162"], "saddle 2": ["O -2.147 -0.900 1.285", "Si -0.742 -0.625 0.437", "O -0.064 -2.103 0.674", "Ge -1.326 0.305 -1.669", "Ge 2.101 0.221 -0.437", "O -0.127 0.606 1.614", "H -2.883 -0.285 1.148", "H 0.809 0.929 1.554", "H -0.795 1.748 -1.734", "H -0.652 -0.538 -2.766", "H -2.858 0.320 -1.900", "H 2.552 1.258 -1.541", "H 2.357 1.183 0.834", "H 3.448 -0.600 -0.310", "H -0.494 0.693 2.517", "H 0.822 -2.210 0.295"], "intermediate 1": ["O 1.121 0.499 -0.252", "Si -0.110 -0.587 0.406", "O -1.071 -0.790 -0.886", "Ge 0.923 -2.597 1.131", "Ge -1.068 2.873 -1.638", "O -0.778 0.210 1.663", "H 1.857 0.817 0.308", "H -1.388 0.007 -1.377", "H -0.175 -3.551 1.625", "H 1.897 -2.268 2.271", "H 1.674 -3.215 -0.057", "H 0.476 2.282 -1.592", "H -1.634 1.442 -2.143", "H -1.313 2.487 -0.095", "H -1.203 1.072 1.497", "H 0.790 1.319 -0.861"], "saddle 3": ["O 1.533 -0.213 -0.390", "Si 0.202 0.118 -1.189", "O -0.022 -0.594 -2.643", "Ge -0.508 2.379 -1.365", "Ge 1.039 -1.270 2.443", "O -1.053 -0.724 -0.170", "H 1.499 -0.633 0.773", "H 0.249 -1.516 -2.786", "H -0.555 2.992 0.045", "H -1.906 2.454 -2.006", "H 0.493 3.164 -2.230", "H 1.363 -2.711 2.969", "H -0.556 -1.400 2.342", "H 1.126 -0.422 3.759", "H -0.891 -0.956 0.787", "H -2.013 -0.668 -0.339"]}, "run_times": ["search by a learned potential (OrbMol-v2) plus a model of solvation, 3 runs (11 to 16 atoms): 26 to 828 s each on 16 vCPUs (AMD EPYC, Intel Xeon).", "convergence of saddles, with the descents to their ends, by B3LYP-D4 in C-PCM water, in PySCF, 3 runs (16 atoms): 396 to 430 s each on 8 vCPUs (AMD EPYC, Intel Xeon).", "relaxation of the lowest candidates by B3LYP-D4 in C-PCM water, in PySCF, 3 runs (16 atoms): 198 to 275 s each on 8 vCPUs (AMD EPYC, Intel Xeon).", "vibrations by B3LYP-D4 in C-PCM water, in PySCF, 7 runs (13 to 16 atoms): 135 to 274 s each on 16 vCPUs (AMD EPYC, Intel Xeon).", "relaxation of the lowest candidates by B3LYP-D4 in C-PCM water, in PySCF, 4 runs (3 to 13 atoms): 17 to 197 s each on 4 vCPUs (AMD EPYC).", "search by a learned potential (OrbMol-v2) plus a model of solvation, 2 runs (3 to 5 atoms): 10 to 15 s each on 4 vCPUs (AMD EPYC).", "vibrations by B3LYP-D4 in C-PCM water, in PySCF, 3 runs (3 to 11 atoms): 7 to 237 s each on 4 vCPUs (AMD EPYC, Intel Xeon).", "def2-TZVPD single points in PySCF, in four functionals in SMD water, and in ωB97M-V also in C-PCM and a vacuum, 10 runs (3 to 16 atoms): 18 to 300 s each on 4 vCPUs (AMD EPYC)."]}